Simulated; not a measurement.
{"formula": "Ca3MoO6", "space_group": "C2/m", "property": "Seebeck coefficient against doping and temperature", "of": {"carriers": "electrons"}, "method": {"name": "Boltzmann equation at a constant relaxation time, on r²SCAN's bands with spin–orbit coupling", "program": "The DFT code and BoltzTraP2 26.3.1", "known_error": "In our only tests with gaps over 1 eV in r²SCAN, on three oxides and TiCoSb, whose gaps reach 2.2 eV, it fell short of all 14 measured coefficients, typically by a third."}, "notes": ["BoltzTraP2 interpolated the bands from 292 k-points that symmetry leaves distinct, and misses further points near the edges by about 1 meV.", "Each mass is that of one parabolic band with as many electrons and the same conductivity or Seebeck coefficient.", "The values without an axis are for grains of all orientations side by side. In so low a symmetry the axes are the conductivity's principal ones, which are found anew at each doping and temperature.", "While one sign of carrier conducts, the coefficient depends on how the relaxation time changes with energy, and not on its length. The second set of values has scattering in proportion to the density of states, which in doped crystals missed measurements by more, nearly always falling short, and sometimes had the wrong sign.", "Doping only moves the Fermi level in the static crystal's bands, which is crude at 10²¹ per cm³. Phonon drag and polarons are left out, and whether the crystal can be so doped or so heated isn't calculated.", "The remaining notes are on the crystal's structure and ground state.", "The gap in r²SCAN is typically 20 to 30% too narrow, by our tests."], "caution": "Some of these results are doubtful; see the notes after them.", "structure": {"cell": {"a": 9.689, "b": 5.7, "c": 5.658, "beta": 123.59}, "sites": [["Ca", "2a", 0, 0, 0], ["Ca", "4i", 0.2466, 0, 0.7164], ["Mo", "2d", 0, 0.5, 0.5], ["O", "4i", 0.2816, 0, 0.1576], ["O", "8j", 0.0704, 0.2651, 0.3455]], "relaxed_in": "r²SCAN", "starting_structure": "a calculated one from the Alexandria database"}, "values": {"net_doping_per_cm3": [1e+18, 1e+19, 1e+20, 1e+21], "seebeck_coefficient_microvolt_per_K": {"300 K": [-581, -384, -205, -88], "600 K": [-708, -510, -317, -149], "900 K": [-768, -570, -373, -187]}, "seebeck_coefficient_with_scattering_by_density_of_states_microvolt_per_K": {"300 K": [-497, -301, -122, -31], "600 K": [-608, -410, -219, -69], "900 K": [-678, -479, -284, -109]}, "seebeck_coefficient_by_axis_microvolt_per_K": {"best conducting": {"300 K": [-586, -390, -211, -85], "600 K": [-707, -509, -316, -142], "900 K": [-762, -564, -367, -179]}, "second": {"300 K": [-577, -381, -200, -84], "600 K": [-701, -503, -310, -144], "900 K": [-761, -563, -366, -180]}, "third": {"300 K": [-553, -357, -177, -139], "600 K": [-741, -544, -357, -218], "900 K": [-827, -629, -434, -249]}}, "conductivity_over_relaxation_time_1e18_per_ohm_m_s": {"300 K": [0.019, 0.19, 1.9, 15], "600 K": [0.016, 0.16, 1.5, 13], "900 K": [0.013, 0.13, 1.2, 11]}, "conductivity_over_relaxation_time_by_axis_1e18_per_ohm_m_s": {"best conducting": {"300 K": [0.034, 0.34, 3.3, 29], "600 K": [0.028, 0.28, 2.8, 24], "900 K": [0.022, 0.22, 2.2, 19]}, "second": {"300 K": [0.02, 0.2, 1.9, 14], "600 K": [0.015, 0.15, 1.5, 13], "900 K": [0.012, 0.12, 1.2, 10]}, "third": {"300 K": [0.0047, 0.046, 0.41, 2.6], "600 K": [0.0037, 0.037, 0.36, 3.6], "900 K": [0.0037, 0.037, 0.37, 3.7]}}, "fermi_level_above_the_conduction_band_bottom_eV": {"300 K": [-0.11, -0.04, 0.02, 0.14], "600 K": [-0.28, -0.16, -0.04, 0.11], "900 K": [-0.5, -0.32, -0.14, 0.07]}, "conductivity_mass_in_electron_masses": {"300 K": [1.5, 1.5, 1.5, 1.8], "600 K": [1.8, 1.8, 1.8, 2.1], "900 K": [2.2, 2.2, 2.3, 2.5]}, "seebeck_mass_in_electron_masses": {"300 K": [2.0, 2.0, 2.2, 3.1], "600 K": [2.6, 2.6, 2.7, 3.0], "900 K": [2.8, 2.8, 2.8, 2.9]}, "highest_power_factor_over_relaxation_time_1e10_W_per_m_K2_s": {"300 K": 12, "600 K": 30, "900 K": 39}, "doping_at_that_power_factor_per_cm3": {"300 K": 9e+20, "600 K": 1e+21, "900 K": 1e+21}, "seebeck_coefficient_at_that_power_factor_microvolt_per_K": {"300 K": -91, "600 K": -149, "900 K": -187}, "with_a_coefficient_of_at_least_100_microvolt_per_K": {"highest_power_factor_over_relaxation_time_1e10_W_per_m_K2_s": {"300 K": 12}, "doping_at_that_power_factor_per_cm3": {"300 K": 7e+20}, "seebeck_coefficient_at_that_power_factor_microvolt_per_K": {"300 K": -100}}, "gap_of_these_bands_eV": 2.71}, "ground_state": {"method": "r²SCAN", "program": "dft", "energy_above_hull_meV_per_atom": 44, "magnetic_order": "none"}, "notes_on_the_results": {"notes": ["The bands have a gap of 2.71 eV, against a gap of 2.71 eV without spin–orbit coupling.", "Within 0.3 eV of their bottom, the conduction bands have minima at the zone-boundary point k = (1, 0, 0) (one valley), at Γ (one valley, 0.08 eV higher) and at the zone-boundary point k = (0.5, 0.5, −0.5) (2 valleys, 0.16 eV higher). Here k is in the reciprocal axes of the conventional cell. Valleys with a barrier of under 15 meV between them count as one.", "The highest power factor is sought among the dopings of 10¹⁷ to 10²¹ per cm³ that give the coefficient the carriers' own sign, and leave the Fermi level within 0.5 eV of the gap. At 600 and 900 K it is still rising at one of those limits. At 300 K its coefficient is under 100 μV/K in size, so the carriers' own conduction of heat would leave a poor thermoelectric.", "The remaining notes are on the crystal's structure and ground state.", "The crystal lies 44 meV per atom above another structure of this formula, one from Alexandria in space group R-3."]}, "run_times": {"this_property": ["r²SCAN+SOC single point with band energies, 2 runs (10 atoms, 4×4×4 k-mesh): 18 s (bands at 88 k-points) and 53 s (bands at 240 k-points) on 16 vCPUs (Intel Xeon).", "BoltzTraP2, band interpolation and Boltzmann transport (10 atoms, 11 bands, 292 irreducible k-points): 6 s on 4 vCPUs (Intel Xeon).", "BoltzTraP2, band interpolation and search for valleys (10 atoms, 11 bands, 292 irreducible k-points): 2 s on 4 vCPUs (Intel Xeon).", "Together these used 19 vCPU-minutes."]}}